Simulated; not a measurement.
{"formula": "Ni2Zn3In", "space_group": "P6/mmm", "property": "optical response and colour of a metal", "method": {"name": "r²SCAN", "program": "dft", "known_error": "In our tests on 21 metals, its reflectance near 633 nm missed the measured one by 4 percentage points in the median, but by 19 to 28 in copper, TiN and AuAl₂, and in an earlier test by 38 in VN."}, "notes": ["The spectrum is that of independent particles, without local fields or spin–orbit coupling. The free electrons' damping isn't calculated, but taken as 0.1 eV. The transitions between bands are smeared by 0.1 eV, and their lifetimes, which would smooth peaks and dips, are left out.", "A reflectance is a flat surface's at normal incidence, and the colour is that of its mirror reflection in daylight. They and ε are means over polarisations. The film is free-standing and has that mean ε, and the sunlight is AM1.5G. The sphere is far smaller than the wavelength, and a value for a range is a mean over photon energy. The dip is the lowest clear local minimum from 390 to 750 nm, and its place is only rough.", "The lowest plasmon is taken as the first energy at which ε₁ rises through zero with an ε₂ under 2, or under 5 if that zero is sharp. The strongest peak of energy loss can lie far higher. Over 8 eV ε₁ often grazes zero, so the plasmon can be many eV wide, and another zero could have counted. Its energy hasn't been tested against measurement."], "structure": {"cell": {"a": 4.897, "c": 4.097}, "sites": [["Ni", "2c", "1/3", "2/3", 0], ["Zn", "3g", 0.5, 0, 0.5], ["In", "1a", 0, 0, 0]], "relaxed_in": "r²SCAN", "starting_structure": "a calculated one from the Alexandria database"}, "values": {"unscreened_plasma_energy_of_free_electrons_eV": 6.2, "least_unscreened_plasma_energy_over_polarisations_eV": 5.51, "polarisation_of_plasmon_and_onset": "along c", "lowest_plasmon_eV": 12.5, "interband_onset_eV": null, "reflectance_percent": {"450 nm": 42, "550 nm": 52, "633 nm": 44, "650 nm": 42}, "permittivity_at_633_nm": {"ε1": 9.2, "ε2": 14}, "dip_in_reflectance": {"wavelength_nm": 720, "reflectance_percent": 37}, "interband_ε2": {"0.5 eV": 50, "0.75 eV": 21, "1 eV": 12, "1.25 eV": 6.4, "1.5 eV": 5.3, "2 eV": 15, "3 eV": 17, "5 eV": 7.4}, "colour_CIELAB": {"L*": 76, "a*": -7, "b*": 7, "C*": 10}, "sunlight_absorbed_by_an_opaque_piece_percent": 40, "daylight_through_a_10_nm_film_percent": 25, "width_of_hyperbolic_range_eV": 0.0, "absorption_of_a_small_sphere_in_water_um2_per_um3": {"400 to 700 nm": 13, "700 to 1350 nm": 9.4}, "mean_interband_ε2_from_800_to_2500_nm": 15}, "ground_state": {"method": "r²SCAN", "program": "dft", "energy_above_hull_meV_per_atom": 88, "magnetic_order": "none"}, "notes_on_the_results": {"notes": ["The free electrons' plasma energy is 6.20 eV (5.5 across c and 7.4 along c). The plasmon is given for light polarised along c, where the crystal conducts best. That polarisation's ε₁ first rises through zero at 1.88 eV, but with an ε₂ of 10 that is too damped to count as a plasmon. The lowest zero that is sharp, or has little loss, is the plasmon at 12.50 eV.", "Up to 8 eV, the mean ε₂ of the transitions between bands has local peaks of 20 at 2.2 eV and 24 at 3.2 eV. For light polarised along c, the ε₂ of the transitions between bands is already over 1 at 0.3 eV, the lowest energy that is looked at, so no onset is given. A clear window, in which it stays under 1 just above the plasmon, is looked for only where the plasmon lies under 5 eV.", "Between 0.5 and 5 eV, a small sphere of it in water absorbs with its most prominent peak at 1.52 eV, where its cross-section for each volume is 19 μm² per μm³ and ε is −1.7 + 6.2i for the polarisation that absorbs most. By 5 eV that cross-section has risen further, to 59. The sphere's plasmon needs ε₁ near −3.5 and a small ε₂.", "From 2.05 eV to 2.50 eV, ε₁ is negative for one polarisation and positive for another, and that is the widest of several such stretches. But to count as hyperbolic it has to be larger in size than ε₂ in both, and no such range is 0.05 eV wide. Within that stretch it comes nearest at 2.28 eV, where ε is 4.4 + 24i across c and −1.9 + 13i along c."]}, "run_times": {"this_property": ["r²SCAN single point with independent-particle optics (6 atoms, 891 k-points, 81 bands, k·p interpolation between the k-points): 49 s on 4 vCPUs (AMD EPYC)."]}}